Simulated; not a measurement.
{"formula": "KTl3Be2F8", "space_group": "P-3m1", "property": "Bader charges", "method": {"name": "r²SCAN, with Bader's analysis of the density", "program": "our DFT code", "known_error": "In our tests on over 100 crystals, our DFT code's and VASP's mean charges of an element differed by 0.01 e in the median, and by about 0.3 e at most, in perchlorates, where our DFT code's match a calculation with all the electrons."}, "notes": ["A Bader charge is not an oxidation state: in a salt it's usually smaller, and in an alloy it also counts how the atoms share the space.", "Our own script averages the atoms' charges, and gives any maximum of the density on a bond between two like atoms of a non-metal or metalloid to those atoms.", "The values leave out spin–orbit coupling.", "The remaining notes are on the crystal's structure and ground state.", "Without spin–orbit coupling, the gap in r²SCAN of a halide of Tl or Pb is typically about 10% too narrow.", "With spin–orbit coupling a gap in r²SCAN is usually too narrow, so it needn't be nearer the real one than the gap without."], "structure": {"cell": {"a": 5.819, "c": 7.861}, "sites": [["K", "1a", 0, 0, 0], ["Tl", "1b", 0, 0, 0.5], ["Tl", "2d", "1/3", "2/3", 0.1976], ["Be", "2d", "1/3", "2/3", 0.706], ["F", "2d", "1/3", "2/3", 0.5096], ["F", "6i", 0.1883, 0.8117, 0.7748]], "relaxed_in": "r²SCAN", "starting_structure": "a calculated one, made by putting other elements into a structure from the Materials Project or the Crystallography Open Database and relaxing it with the learned potential PET-OMat"}, "values": {"mean_charges_e": {"K": 0.89, "Tl": 0.88, "Be": 1.78, "F": -0.89}, "mean_basin_volumes_Å3": {"K": 17.9, "Tl": 29.0, "Be": 1.3, "F": 15.4}}, "ground_state": {"method": "r²SCAN", "program": "our DFT code", "energy_above_hull_meV_per_atom": 14, "magnetic_order": "none"}, "run_times": {"this_property": ["Our DFT code, r²SCAN single point with Bader charges (14 atoms, 240 k-points): 16 s on 4 vCPUs (Intel Xeon)."]}}